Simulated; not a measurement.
{"formula": "C16H12N2NiO8S4", "space_group": "P-1", "property": "relaxed structure and formation energy", "method": {"name": "r²SCAN+rVV10", "program": "dft", "known_error": "On molecular and organic crystals with hydrogen in our tests, none with a Hubbard U, it put 14 formation energies 0.1 eV per atom below their measured enthalpies, and made volumes 5% too small, on average. Its competing phases and elements may have used any of our builds. Put on one zero, their energies agreed within 0.13 meV per atom in nine of ten, but about one magnetic run in fifty ended in another state."}, "notes": ["The hull is built from a list of measured and predicted phases of these elements, in the same method. Most of those were relaxed by a learned potential and then loosely by DFT, which in a few left the potential's cell as it was.", "In our tests the cohesive energies of 22 transition metals missed by 0.4 eV per atom on average, and a compound carries its elements' errors in proportion.", "The formation energy leaves out zero-point energy, which matters with so much hydrogen, and in our tests those of compounds rich in N–H bonds lay 0.06 to 0.19 eV per atom below their measured enthalpies.", "The cohesive energy is relative to free atoms, and not to free molecules.", "An organic compound can lie far above the hull and still keep, since its bonds change only over high barriers.", "The groups are judged by their atoms' distances, and leave out bonds to metals.", "A label such as H1 counts that element's sites, in the structure's order.", "The formation energy is relative to N₂ molecules, H₂ molecules, ferromagnetic fcc Ni, graphite, O₂ molecules and orthorhombic S₈.", "Our list of phases has no other structure of this formula, so none was compared."], "caution": "Some of these results are doubtful; see the notes after them.", "structure": {"cell": {"a": 6.959, "b": 7.359, "c": 9.917, "alpha": 77.44, "beta": 71.78, "gamma": 86.92}, "sites": [["N", "2i", 0.4444, 0.5951, 0.6846], ["H", "2i", 0.1197, 0.8956, 0.4821], ["H", "2i", 0.1911, 0.5271, 0.8641], ["H", "2i", 0.2945, 0.329, 0.0533], ["H", "2i", 0.3047, 0.3294, 0.4945], ["H", "2i", 0.4678, 0.4897, 0.2612], ["H", "2i", 0.4893, 0.8737, 0.3625], ["Ni", "1a", 0, 0, 0], ["C", "2i", 0.0939, 0.263, 0.2424], ["C", "2i", 0.1251, 0.7155, 0.6826], ["C", "2i", 0.1599, 0.7085, 0.2173], ["C", "2i", 0.2123, 0.8105, 0.5401], ["C", "2i", 0.247, 0.606, 0.7539], ["C", "2i", 0.3382, 0.7486, 0.0776], ["C", "2i", 0.4189, 0.7986, 0.4728], ["C", "2i", 0.4662, 0.3113, 0.4516], ["O", "2i", 0.1492, 0.3529, 0.1049], ["O", "2i", 0.1815, 0.5949, 0.3219], ["O", "2i", 0.2056, 0.1705, 0.302], ["O", "2i", 0.4947, 0.6595, 0.0779], ["S", "2i", 0.0599, 0.1729, 0.7848], ["S", "2i", 0.3096, 0.9119, 0.935]], "relaxed_in": "r²SCAN+rVV10", "before_relaxation": {"source": "a measured one from the Crystallography Open Database", "space_group": "P-1", "cell": {"a": 7.046, "b": 7.527, "c": 10.136, "alpha": 75.68, "beta": 70.9, "gamma": 85.9}, "sites": [["N", "2i", 0.4451, 0.5912, 0.6866], ["H", "2i", 0.1411, 0.8841, 0.4892], ["H", "2i", 0.1886, 0.535, 0.8506], ["H", "2i", 0.256, 0.332, 0.074], ["H", "2i", 0.3235, 0.3254, 0.4915], ["H", "2i", 0.4818, 0.4812, 0.2671], ["H", "2i", 0.4886, 0.8623, 0.3802], ["Ni", "1a", 0, 0, 0], ["C", "2i", 0.0888, 0.2637, 0.2456], ["C", "2i", 0.1314, 0.7146, 0.6819], ["C", "2i", 0.1635, 0.7129, 0.2158], ["C", "2i", 0.2202, 0.8097, 0.5411], ["C", "2i", 0.2475, 0.6027, 0.7544], ["C", "2i", 0.3392, 0.7514, 0.0745], ["C", "2i", 0.4255, 0.7957, 0.4761], ["C", "2i", 0.4642, 0.315, 0.4484], ["O", "2i", 0.1466, 0.3522, 0.1078], ["O", "2i", 0.1878, 0.6008, 0.3184], ["O", "2i", 0.1974, 0.1741, 0.3071], ["O", "2i", 0.4936, 0.6618, 0.0743], ["S", "2i", 0.0561, 0.17, 0.7831], ["S", "2i", 0.3102, 0.9121, 0.9312]]}}, "values": {"formation_energy_eV_per_atom": -0.396, "energy_above_hull_meV_per_atom": 208, "cohesive_energy_eV_per_atom": 5.07, "band_gap_eV": 1.29, "gap_is_direct": true, "least_direct_gap_eV": 1.29, "density_g_per_cm3": 1.93, "volume_Å3_per_atom": 10.95, "magnetic_order": "none", "covalent_groups_of_non_metals_per_formula_unit": {"C6H6NO2": 2, "C2O2S2": 2}, "dimensions_of_bonding": 0, "is_polar": false, "nearest_neighbours_Å": {"H–O": 1.01, "N–H": 1.03, "H–C": 1.08, "C–O": 1.21, "C–C": 1.38, "C–S": 1.7, "Ni–S": 2.15}, "neighbours": {"N": "1 H at 1.03 Å and 2 C at 1.34 Å (C–N–C 123°)", "H1, H2, H4 and H6": "1 C at 1.08 Å", "H3": "1 O at 1.01 Å, facing 1 O at 1.62 Å (O–H···O 159°)", "H5": "1 N at 1.03 Å, facing 1 O at 1.93 Å (N–H···O 140°)", "Ni": "4 S (2 at 2.15 and 2 at 2.16 Å) [NiS₄ square]", "C1": "2 O at 1.21 and 1.32 Å (125° apart) and 1 C at 1.49 Å", "C2": "3 C (2 at 1.39 and 1 at 1.49 Å)", "C3 and C6": "1 O at 1.23 to 1.24 Å, 1 C at 1.53 Å and 1 S at 1.70 to 1.72 Å", "C4 and C7": "1 H at 1.08 Å and 2 C at 1.38 to 1.39 Å (C–C–C 119 to 120°)", "C5 and C8": "1 H at 1.08 Å, 1 N at 1.34 Å and 1 C at 1.38 to 1.39 Å (N–C–C 119 to 120°)", "O1": "1 H at 1.01 Å and 1 C at 1.32 Å", "O2, O3 and O4": "1 C at 1.21 to 1.24 Å", "S1 and S2": "1 C at 1.70 to 1.72 Å and 1 Ni at 2.15 to 2.16 Å (C–S–Ni 106°)"}, "lowest_mixture_of_other_formulas": [{"formula": "NH4HCO3", "space_group": "Pccn", "share_of_atoms": 0.465, "formation_energy_eV_per_atom": -0.965, "structure_is_from": "the Materials Project"}, {"formula": "C", "share_of_atoms": 0.314}, {"formula": "H2O", "space_group": "R-3", "share_of_atoms": 0.07, "formation_energy_eV_per_atom": -1.067, "structure_is_from": "the Materials Project"}, {"formula": "NiS2", "space_group": "Pa-3", "share_of_atoms": 0.07, "formation_energy_eV_per_atom": -0.46, "structure_is_from": "the Materials Project"}, {"formula": "S", "share_of_atoms": 0.046}, {"formula": "CO2", "space_group": "Pa-3", "share_of_atoms": 0.035, "formation_energy_eV_per_atom": -1.384, "structure_is_from": "the Materials Project"}], "energy_above_that_mixture_meV_per_atom": 208}, "measured": ["Measured at 173 K: a = 7.046 Å, b = 7.527 Å, c = 10.136 Å, α = 75.68°, β = 70.90° and γ = 85.90° (Adams et al., Dalton transactions, 2006; COD 7007370). The relaxed volume is 4.3% smaller. In the measured cell, the relaxed fractional coordinates put every atom but H within 0.08 Å of its measured place, and every H within 0.29 Å. A measured place of H is often rough, above all where it was found with X-rays, which hardly see H and put it too near the atom that it is bonded to.", "Measured: volume 11.45 Å³/atom (173 K, diffraction)."], "notes_on_the_results": {"notes": ["DFT reaches this structure both by itself and after a learned potential has taken the relaxation's first steps. No distortion of lower symmetry was looked for, except any that an order of spins or orbitals brings, so the crystal may be unstable against one.", "The strongest bonds, judged by their lengths, form separate C₆H₆O₂N and NiC₄O₄S₄ groups, and the shortest contact between those is H–O at 1.62 Å. Between atoms other than H it is O–O at 2.58 Å.", "No moments survive from a start with parallel spins.", "Other spin states of Ni were relaxed from the one that is given, of a net 0 μB per Ni, with any net moment held. They kept its symmetry, so another distortion could lower them. The state of 2 μB lies 1260 meV per Ni higher.", "The band gap is direct, at a point near k = (0.54, 0.14, 0.3). The valence bands are as high at the zone-boundary point k = (0.5, 0, 0), to within 0.01 eV. The conduction bands are as low at the zone-boundary point k = (0.5, 0, 0.5), to within 0.01 eV. Here k is in the reciprocal axes of the conventional cell.", "In our tests on crystals of molecules, so narrow a gap in r²SCAN+rVV10 was typically 40 to 50% narrower than HSE06's."]}, "run_times": {"relaxation_and_ground_state": ["The learned potential PET-OMat, first guess at the structure, which DFT may not use (43 atoms): 26 s on 4 vCPUs (AMD EPYC).", "r²SCAN+rVV10 single point, 3 runs (43 atoms, spin-polarised): from 11 s (24 k-points) to 47 s (100 k-points) on 16 vCPUs (AMD EPYC), summing to 76 s.", "r²SCAN+rVV10 relaxation, 6 runs (43 atoms): from 10 s (24 k-points, 2 steps) to 71 s (24 k-points, spin-polarised, 14 steps) on 16 vCPUs (AMD EPYC), summing to 3.4 min.", "r²SCAN+rVV10 single point with band energies, 3 runs (43 atoms, 24 k-points): from 11 s (bands at 67 k-points) to 24 s (bands at 107 k-points) on 16 vCPUs (AMD EPYC), summing to 46 s.", "Together these used 89 vCPU-minutes."]}}